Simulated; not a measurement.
{"formula": "Sr(AsF6)2", "space_group": "I-42d", "property": "piezoelectric response", "method": {"name": "r²SCAN, from the Berry phases and stresses of strained cells, the Born charges and the vibrations at Γ, at 0 K", "program": "dft", "known_error": "In our tests of r²SCAN on three crystals like wurtzite, d₃₃ was 2 to 20% from the measured one, and a soft crystal's coefficients, or those whose electrons' and atoms' parts largely cancel, can be much further off."}, "notes": ["The coefficients are the independent ones of one domain, in Voigt's notation, with x along a and y in the plane of a and b. e is for a held strain, and d for a free crystal. Both change sign in the inverted crystal.", "The remaining notes are on the crystal's structure and ground state.", "The gap of a halide in r²SCAN is typically 25 to 35% too narrow, by our tests."], "caution": "Some of these results are doubtful; see the notes after them.", "structure": {"cell": {"a": 7.994, "c": 16.248}, "sites": [["Sr", "4a", 0, 0, 0], ["As", "8c", 0, 0, 0.2202], ["F", "16e", 0.0506, 0.1398, 0.8601], ["F", "16e", 0.0553, 0.1456, 0.7087], ["F", "16e", 0.0756, 0.2075, 0.2169]], "relaxed_in": "r²SCAN", "starting_structure": "a guess, made by putting other elements into another crystal's structure, and relaxing or resizing it with learned potentials"}, "values": {"largest_longitudinal_e_C_per_m2": null, "largest_longitudinal_d_pC_per_N": null, "largest_shear_d_pC_per_N": null, "size_of_hydrostatic_d_pC_per_N": null, "largest_longitudinal_g_mV_m_per_N": null, "largest_thickness_coupling_k2_percent": null, "largest_shear_thickness_coupling_k2_percent": null, "largest_clamped_film_e31f_C_per_m2": null, "largest_harvesting_figure_GPa": null, "e_C_per_m2": null, "d_pC_per_N": null}, "ground_state": {"method": "r²SCAN", "program": "dft", "energy_above_hull_meV_per_atom": 0, "magnetic_order": "none"}, "notes_on_the_results": {"notes": ["The numbers that follow are only as calculated, and are too unsure to count as results. A small error in the forces would change the coefficients e by more than a quarter, mostly through the vibration at 16 cm⁻¹. That vibration's kinetic energy is 64% F and 34% As.", "Piezoelectric stress coefficients, with x along a and y in the plane of a and b: e₁₄ = 0.08 and e₃₆ = 0.00 C/m². Strain coefficients, for a free crystal, as calculated but too unsure to count: d₁₄ = 52.1 and d₃₆ = −5.9 pC/N.", "Elastic constants, with the atoms free and no field: C₁₁ = 12.1, C₁₂ = 7.6, C₁₃ = 2.8, C₃₃ = 11.1, C₄₄ = 1.5 and C₆₆ = 0.6 GPa.", "The longitudinal e is largest in size along (x, y, z) = (0.58, 0.58, 0.58), at +0.06 C/m². Of that, 0.00 comes from the electrons with the atoms held, and +0.06 from the atoms' shifts, to which the vibration at 35 cm⁻¹ (51% F, 24% As and 24% Sr, by kinetic energy) gives +0.04.", "The coupling k² of a plate's longitudinal thickness vibration is too unsure to count as a result, since a strain or a vibration is so soft that a small error in its stiffness would change it by more than a quarter. A shear thickness vibration's k² is too unsure to count as a result, since a small error in the forces would change it by more than a quarter.", "A clamped film's transverse coefficient e₃₁,f is too unsure to count as a result, since a small error in the forces would change it by more than a quarter.", "The strain coefficients d are too unsure to count one by one, since together they would change by more than a quarter with C₁₁, C₂₂, … C₆₆ each 1 GPa stiffer and the vibrations stiffer by their likely error. Most of that change comes from the elastic constants. So stiffened, the largest longitudinal d would be 4.7 pC/N, a plate's largest voltage coefficient g would be 138 mV m/N and the largest shear coefficient would be 12.2 pC/N. The crystal isn't polar, so an equal pressure on all sides gives no polarisation.", "No total e here reaches 0.1 C/m², and two programs' values can differ by 0.02 C/m², so e and the figures that follow from it are rough.", "Those oversensitive figures came out as follows: the longitudinal k² 1.0%, the shear k² 8.3%, e₃₁,f 0.12 C/m², e₃₁,f²/ε 0.3 GPa, the largest longitudinal d 18.9 pC/N, a plate's largest g 442.1 mV m/N and the largest shear coefficient 52.1 pC/N.", "The lowest vibration at Γ, at 16 cm⁻¹, is too near zero to tell whether the crystal would distort.", "The stiffness against its softest strain is too small, or too uncertain, to tell whether the structure is mechanically stable."]}, "run_times": {"this_property": ["r²SCAN DFPT Γ-point phonons, permittivity and Born charges with their ground state (30 atoms, 16 k-points): 17 min on 16 vCPUs (Intel Xeon).", "r²SCAN single point with Berry-phase polarisation (30 atoms, 4×4×4 k-mesh): 26 s on 4 vCPUs (AMD EPYC).", "r²SCAN single point with Berry-phase polarisation, 4 runs (30 atoms, 4×4×4 k-mesh): 15 to 34 s each on 16 vCPUs, summing to 99 s.", "Together these used 4.9 vCPU-hours."]}}